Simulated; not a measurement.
{"formula": "AgPF6", "space_group": "Fm-3m", "property": "Bader charges", "method": {"name": "r²SCAN, with Bader's analysis of the density", "program": "our DFT code", "known_error": "In our tests on over 100 crystals, our DFT code's and VASP's mean charges of an element differed by 0.01 e in the median, and by about 0.3 e at most, in perchlorates, where our DFT code's match a calculation with all the electrons."}, "notes": ["A Bader charge is not an oxidation state: in a salt it's usually smaller, and in an alloy it also counts how the atoms share the space.", "Our own script averages the atoms' charges, and gives any maximum of the density on a bond between two like atoms of a non-metal or metalloid to those atoms.", "The remaining notes are on the crystal's structure and ground state.", "r²SCAN puts Cu's and Ag's filled d levels too high, so such a compound's gap is typically 1 to 2 eV too narrow, and can close."], "caution": "The crystal's structure or ground state is in some doubt; see the notes after the results.", "values": {"mean_charges_e": {"Ag": 0.91, "P": 4.0, "F": -0.82}, "mean_basin_volumes_Å3": {"Ag": 21.1, "P": 2.2, "F": 14.8}}, "structure": {"cell": {"a": 8.142}, "sites": [["Ag", "4a", 0, 0, 0], ["P", "4b", 0.5, 0.5, 0.5], ["F", "24e", 0.3014, 0, 0]], "relaxed_in": "r²SCAN", "starting_structure": "a calculated one from the Materials Project"}, "ground_state": {"method": "r²SCAN", "program": "our DFT code", "energy_above_hull_meV_per_atom": 34, "magnetic_order": "none"}, "notes_on_the_results": {"notes": ["The basins leave out 17% of the cell, where the density is under 0.001 electrons per bohr³.", "The remaining notes are on the crystal's structure and ground state.", "The crystal lies 34 meV per atom above another structure of this formula, one from Alexandria in space group R-3."]}, "run_times": {"this_property": ["Our DFT code, r²SCAN single point with Bader charges (8 atoms, 7×7×7 k-mesh): 15 s on 4 vCPUs (AMD EPYC)."]}}